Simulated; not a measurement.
{"formula": "LiMnInBr4", "space_group": "P2_1/m", "property": "effective masses", "method": {"name": "r²SCAN+U+rVV10 without spin–orbit coupling or phonons, as the bare bands' conductivity masses, averaged over each edge's carriers at 300 K", "program": "The DFT code and BoltzTraP2 26.3.1", "known_error": "We have no test on magnets, whose masses depend strongly on the functional and the U."}, "notes": ["A carrier's mass is the harmonic mean over directions.", "The distance to the next band is the least at one k-point, among the states within 0.1 eV of the edge.", "Spin–orbit coupling on its heavy atoms can change the masses markedly.", "The moments are held in their order, which a real crystal may have lost at 300 K. Another order, even of nearly the same energy, can halve or double a heavy mass.", "These masses can depend strongly on the U, and with the same U two codes differed by a quarter in one of our tests. Real carriers in such a crystal may hop as small polarons, which are left out.", "Coordinates of k are in the reciprocal axes of the conventional cell.", "The remaining notes are on the crystal's structure and ground state.", "In our tests on five chlorides and bromides, the gap in r²SCAN with a U was up to 1.5 eV too narrow.", "r²SCAN+U+rVV10 can choose the wrong magnetic order, or give one to a crystal that really has none."], "values": {"electron_mass_mₑ": 1.5, "electron_masses_by_direction_mₑ": {"at 3° from the normal to the ab plane": 0.94, "along b": 1.5, "at 3° from a": 4.5}, "electron_density_of_states_mass_mₑ": 2.9, "effective_density_of_conduction_states_at_300_K_per_cm3": 1.2e+20, "conduction_bottom_at": "near k = (0.5, 0.33, 0)", "distance_to_the_next_conduction_band_of_its_spin_eV": 0.0, "hole_mass_mₑ": 1.6, "hole_masses_by_direction_mₑ": {"at 4° from c": 0.71, "along b": 4.5, "at 4° from the normal to the bc plane": 5.4}, "hole_density_of_states_mass_mₑ": 3.1, "effective_density_of_valence_states_at_300_K_per_cm3": 1.4e+20, "valence_top_at": "near k = (0, 0.3, 0.5)", "distance_to_the_next_valence_band_of_its_spin_eV": 0.16}, "structure": {"cell": {"a": 6.534, "b": 7.41, "c": 8.623, "beta": 102.35}, "sites": [["Li", "2e", 0.1899, 0.25, 0.3324], ["Mn", "2e", 0.6998, 0.25, 0.3471], ["In", "2e", 0.3029, 0.25, 0.9267], ["Br", "2e", 0.0188, 0.25, 0.5675], ["Br", "2e", 0.8699, 0.25, 0.1062], ["Br", "4f", 0.4334, -0.0012, 0.2781]], "relaxed_in": "r²SCAN+U+rVV10 (U = 1.7 eV on Mn)", "starting_structure": "a calculated one from the Alexandria database"}, "ground_state": {"method": "r²SCAN+U+rVV10", "program": "dft", "energy_above_hull_meV_per_atom": 83, "magnetic_order": "antiferromagnetic"}, "run_times": {"this_property": ["r²SCAN+U+rVV10 single point with band energies, 7 runs (14 atoms, 90 k-points, spin-polarised): from 18 s (bands at 2 k-points) to 2.2 min (bands at 320 k-points) on 16 vCPUs (Intel Xeon), summing to 8.5 min.", "BoltzTraP2, band interpolation and Boltzmann transport (14 atoms, 12 bands, 569 irreducible k-points): 32 s on 4 vCPUs (AMD EPYC).", "Together these used 2.3 vCPU-hours."]}}